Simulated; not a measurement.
{"formula": "NaYTiO4", "space_group": "Pbcm", "property": "Seebeck coefficient against doping and temperature", "of": {"carriers": "electrons"}, "method": {"name": "Boltzmann equation at a constant relaxation time, on r²SCAN's bands with spin–orbit coupling", "program": "The DFT code and BoltzTraP2 26.3.1", "known_error": "In our only tests with gaps over 1 eV in r²SCAN, on three oxides and TiCoSb, whose gaps reach 2.2 eV, it fell short of all 14 measured coefficients, typically by a third. Our checks add no k-points between the lines that a note describes, so a value can occasionally be off by several times what they show, above all where many bands cross near an edge, as in a supercell."}, "notes": ["Each mass is that of one parabolic band with as many electrons and the same conductivity or Seebeck coefficient.", "While one sign of carrier conducts, the coefficient depends on how the relaxation time changes with energy, and not on its length. The second set of values has scattering in proportion to the density of states, which in doped crystals missed measurements by more, nearly always falling short, and sometimes had the wrong sign.", "The highest power factor is sought among the dopings of 10¹⁷ to 10²¹ per cm³ that give the coefficient the carriers' own sign, and leave the Fermi level within 0.5 eV of the gap.", "Doping only moves the Fermi level in the static crystal's bands, which is crude at 10²¹ per cm³. Phonon drag and polarons are left out, and whether the crystal can be so doped or so heated isn't calculated.", "The remaining notes are on the crystal's structure and ground state.", "The gap in r²SCAN is typically 20 to 30% too narrow, by our tests."], "caution": "Some of these results are doubtful; see the notes after them.", "values": {"net_doping_per_cm3": [1e+18, 1e+19, 1e+20, 1e+21], "seebeck_coefficient_microvolt_per_K": {"300 K": [-570, -372, -176, -30], "600 K": [-632, -434, -236, -60], "900 K": [-668, -470, -272, -85]}, "seebeck_coefficient_with_scattering_by_density_of_states_microvolt_per_K": {"300 K": [-554, -357, -167, -24], "600 K": [-622, -423, -226, -49], "900 K": [-656, -458, -260, -70]}, "seebeck_coefficient_by_axis_microvolt_per_K": {"a": {"300 K": [-483, -285, -93, 16], "600 K": [-546, -348, -151, 14], "900 K": [-582, -383, -185, 1]}, "b": {"300 K": [-569, -371, -176, -30], "600 K": [-632, -434, -236, -60], "900 K": [-668, -470, -272, -85]}, "c": {"300 K": [-570, -372, -177, -30], "600 K": [-633, -434, -236, -60], "900 K": [-668, -470, -272, -85]}}, "conductivity_over_relaxation_time_1e18_per_ohm_m_s": {"300 K": [0.03, 0.3, 3.0, 26], "600 K": [0.029, 0.29, 2.8, 25], "900 K": [0.027, 0.27, 2.7, 24]}, "conductivity_over_relaxation_time_by_axis_1e18_per_ohm_m_s": {"a": {"300 K": [1e-05, 9.7e-05, 0.00064, 0.00091], "600 K": [4.9e-06, 4.8e-05, 0.00039, 0.00089], "900 K": [3.1e-06, 3.1e-05, 0.00026, 0.00083]}, "b": {"300 K": [0.044, 0.44, 4.3, 37], "600 K": [0.041, 0.41, 4.1, 36], "900 K": [0.04, 0.4, 3.9, 35]}, "c": {"300 K": [0.046, 0.46, 4.6, 40], "600 K": [0.044, 0.44, 4.4, 39], "900 K": [0.042, 0.42, 4.2, 38]}}, "fermi_level_above_the_conduction_band_bottom_eV": {"300 K": [-0.11, -0.05, 0.02, 0.23], "600 K": [-0.27, -0.15, -0.02, 0.23], "900 K": [-0.44, -0.26, -0.08, 0.22]}, "conductivity_mass_in_electron_masses": {"300 K": [0.94, 0.94, 0.95, 1.1], "600 K": [0.98, 0.99, 1.0, 1.1], "900 K": [1.0, 1.0, 1.0, 1.2]}, "seebeck_mass_in_electron_masses": {"300 K": [1.8, 1.8, 1.7, 1.0], "600 K": [1.5, 1.5, 1.4, 1.0], "900 K": [1.3, 1.3, 1.3, 0.99]}, "highest_power_factor_over_relaxation_time_1e10_W_per_m_K2_s": {"300 K": 9.2, "600 K": 18, "900 K": 25}, "doping_at_that_power_factor_per_cm3": {"300 K": 1e+20, "600 K": 2e+20, "900 K": 3e+20}, "seebeck_coefficient_at_that_power_factor_microvolt_per_K": {"300 K": -167, "600 K": -172, "900 K": -174}, "gap_of_these_bands_eV": 2.96}, "structure": {"cell": {"a": 12.363, "b": 5.375, "c": 5.243}, "sites": [["Na", "4d", 0.0865, 0.0033, 0.25], ["Y", "4d", 0.3937, 0.0248, 0.25], ["Ti", "4d", 0.2366, 0.5089, 0.25], ["O", "4c", 0.2566, 0.25, 0], ["O", "4c", 0.7113, 0.25, 0], ["O", "4d", 0.0969, 0.5482, 0.25], ["O", "4d", 0.4355, 0.4305, 0.25]], "relaxed_in": "r²SCAN", "starting_structure": "a calculated one from the Materials Project"}, "ground_state": {"method": "r²SCAN", "program": "dft", "energy_above_hull_meV_per_atom": 21, "magnetic_order": "none"}, "notes_on_the_results": {"notes": ["The bands have a gap of 2.96 eV, against a gap of 2.97 eV without spin–orbit coupling.", "The sums count the calculated bands' states within 1.2 eV of the band edges, with BoltzTraP2's limit on the Fermi function's argument (fd._FD_XMAX) set to 60. For the second set, our script finds the mean squared velocity at each energy in bins of 0.005 meV, on up to eight randomly shifted k-meshes.", "BoltzTraP2 interpolated the bands from 396 k-points that symmetry leaves distinct, and misses further points near the edges by about 1 meV. The crystal's lattice planes lie up to 12.4 Å apart, so each k-point near a band edge was put on a line of 16 across the zone, at right angles to those planes. As a check, the sums were repeated with lines of half as many, and with a Fourier series that is smoother from one line to the next, each time with other random shifts. That changes the given tables of Seebeck coefficients and conductivities by 3% or less, with a coefficient's size taken as at least 86 μV/K and at most 500.", "The values without an axis are for grains of all orientations side by side. It can conduct under 5% as well along a as it does at best, so the coefficient there is of little use."]}, "run_times": {"this_property": ["r²SCAN+SOC single point with band energies, 3 runs (28 atoms, 36 k-points): from 37 s (bands at 27 k-points) to 46 s (bands at 47 k-points) on 16 vCPUs, summing to 2.0 min.", "r²SCAN+SOC single point with band energies, 2 runs (28 atoms, 36 k-points, bands at 143 k-points): 97 s to 3.3 min each on 16 vCPUs (Intel Xeon).", "BoltzTraP2, band interpolation and Boltzmann transport, 3 runs (28 atoms, 19 bands): from 16 s (215 irreducible k-points) to 19 s (396 irreducible k-points) on 4 vCPUs (AMD EPYC), summing to 53 s.", "Together these used 1.9 vCPU-hours."]}}